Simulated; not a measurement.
{"formula": "MgNiRh2N", "space_group": "P4/mmm", "property": "orbital make-up of the electronic states", "method": {"name": "r²SCAN, with Löwdin's projections of the states", "program": "our DFT code", "known_error": "In our tests on 61 crystals, our DFT code and VASP agreed within 0.05 eV on a centre and 1 point on a share nine times in ten, but another choice of orbitals often changes a share by 10 to 60% of itself, and typically moves a centre by 0.1 eV, or by 0.3 for an early metal's d and 0.7 for a metal's p."}, "notes": ["Our DFT code projects the states on free atoms' orbitals, made orthogonal by Löwdin's method, and our own script averages over energy, so counts and shares are approximate.", "A shell's centre is the mean energy of the middle 80% of its filled states, over all its element's atoms, and its marks are the means around their 10% and 90% points. Its count includes its share of the bonds, so a formally empty shell has one too.", "What a shell has below the lowest energy that is counted, as in the 2s bands of N, O and F, is left out, so its count can be short.", "Energies are from the Fermi level, and states are counted down to −12 eV. A shell may have gaps between its marks, so its centre is a mean and needn't be a level. Weight in a distant band can pull a mark far out, and the centre too.", "Densities of states are of both spins, and are converged to about 5%, except beside narrow peaks and in dips. Those at the Fermi level are averaged over about 0.1 eV, so beside a steep edge they take in its tail.", "The rest of the states lies in shells that aren't named, such as most elements' outer s, or in no orbital, as between the atoms. Most metals' empty p shells aren't projected on, so their neighbours' counts and shares take in part of that weight."], "caution": "The crystal's structure or ground state is in some doubt; see the notes after the results.", "structure": {"cell": {"a": 4.077, "c": 3.711}, "sites": [["Mg", "1a", 0, 0, 0], ["Ni", "1c", 0.5, 0.5, 0], ["Rh", "2e", 0, 0.5, 0.5], ["N", "1d", 0.5, 0.5, 0.5]], "relaxed_in": "r²SCAN", "starting_structure": "a calculated one from the Alexandria database"}, "values": {"filled_shells": {"Ni 3d": {"electrons_per_atom": 8.8, "centre_eV": -2.04, "lower_mark_eV": -4.4, "upper_mark_eV": -0.7}, "Rh 4d": {"electrons_per_atom": 8.3, "centre_eV": -2.74, "lower_mark_eV": -5.6, "upper_mark_eV": -0.8}, "N 2p": {"electrons_per_atom": 4.1, "centre_eV": -7.1, "lower_mark_eV": -8.5, "upper_mark_eV": -3.5}}, "states_at_the_fermi_level_per_eV_per_atom": 0.61, "mean_states_per_eV_per_atom_in_ranges_from_the_fermi_level": {"−1.5 to 0 eV": 1.03, "−0.3 to 0 eV": 0.56, "0 to 0.3 eV": 0.75, "0 to 1.5 eV": 0.42}, "shares_at_the_fermi_level_percent": {"Rh 4d": 54, "Ni 3d": 21, "N 2p": 17, "the rest": 8}, "states_at_the_fermi_level_per_eV_per_atom_of_its_element": {"Ni 3d": 0.65, "Rh 4d": 0.82, "N 2p": 0.52}}, "ground_state": {"method": "r²SCAN", "program": "our DFT code", "energy_above_hull_meV_per_atom": 99, "magnetic_order": "ferromagnetic", "kind_of_order_is_decided_in_this_method": false}, "notes_on_the_results": {"notes": ["Within 1.5 eV of the Fermi level the density of states, per eV and atom and averaged over about 0.1 eV, is highest (1.81) at −1.30 eV. It stays above half of that from −2.58 to −1.02 eV, which reaches beyond those 1.5 eV. Within 1.5 eV of the Fermi level it is lowest (0.090) at the upper end of that range.", "The remaining notes are on the crystal's structure and ground state.", "The magnetic order is undecided, since the lowest states are too close to rank with confidence. DFT often gives a metal weak moments that the real one lacks, so this one's may not be real."]}, "run_times": {"this_property": ["Our DFT code, r²SCAN single point with density of states (5 atoms, 810 k-points, 4,608-point k-mesh for the density of states, spin-polarised): 18 s on 16 vCPUs (AMD EPYC)."]}}